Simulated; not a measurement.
{"formula": "SrNi4Al8", "space_group": "I4/mmm", "property": "relaxed structure and formation energy", "method": {"name": "r²SCAN", "program": "dft", "known_error": "On alloys and other crystals with few anions or none in our tests, it missed measured formation enthalpies by 0.05 eV per atom and volumes by 1.5% on average. Its competing phases and elements may have used any of our builds. Put on one zero, their energies agreed within 0.13 meV per atom in nine of ten, but about one magnetic run in fifty ended in another state."}, "notes": ["A learned potential took the relaxation's first steps, and DFT finished it. No distortion of lower symmetry was looked for, except any that an order of spins or orbitals brings, so the crystal may be unstable against one.", "The hull is built from a list of measured and predicted phases of these elements, in the same method. Most of those were relaxed by a learned potential and then loosely by DFT, which in a few left the potential's cell as it was.", "In our tests the cohesive energies of 22 transition metals missed by 0.4 eV per atom on average, and a compound carries its elements' errors in proportion.", "The states at the Fermi level are averaged over about 0.1 eV.", "A label such as Al1 counts that element's sites, in the structure's order.", "The formation energy is relative to fcc Sr (ferromagnetic in r²SCAN, unlike the real metal; the moments lower that metal by about 8 meV per Sr atom), ferromagnetic fcc Ni and fcc Al.", "Our list of phases has no other structure of this formula, so none was compared."], "structure": {"cell": {"a": 8.659, "c": 5.074}, "sites": [["Sr", "2a", 0, 0, 0], ["Ni", "8f", 0.25, 0.25, 0.25], ["Al", "8i", 0.3459, 0, 0], ["Al", "8j", 0.2734, 0.5, 0]], "relaxed_in": "r²SCAN", "before_relaxation": {"source": "a guess, made by putting other elements into a known structure and scaling its cell", "space_group": "I4/mmm", "cell": {"a": 8.674, "c": 5.199}, "sites": [["Sr", "2a", 0, 0, 0], ["Ni", "8f", 0.25, 0.25, 0.25], ["Al", "8i", 0.3405, 0, 0], ["Al", "8j", 0.2776, 0.5, 0]]}}, "values": {"formation_energy_eV_per_atom": -0.492, "energy_above_hull_meV_per_atom": 70, "cohesive_energy_eV_per_atom": 4.27, "band_gap_eV": 0.0, "states_at_fermi_level_per_eV_per_atom": 0.29, "unenhanced_sommerfeld_coefficient_mJ_per_K2_per_mol_of_atoms": 0.69, "density_g_per_cm3": 4.7, "volume_Å3_per_atom": 14.63, "magnetic_order": "none", "dimensions_of_bonding": 3, "is_polar": false, "nearest_neighbours_Å": {"Ni–Al": 2.52, "Sr–Al": 3.0}, "neighbours": {"Sr": "12 Al (4 at 3.00 and 8 at 3.21 Å) and 8 Ni at 3.31 Å", "Ni": "8 Al (4 at 2.52 and 4 at 2.64 Å), 2 Ni at 2.54 Å and 2 Sr at 3.31 Å [icosahedron]", "Al1": "4 Ni at 2.64 Å, 9 Al (5 at 2.67 to 2.74 and 4 at 3.16 Å) and 1 Sr at 3.00 Å", "Al2": "4 Ni at 2.52 Å, 6 Al (2 at 2.72, 2 at 2.74 and 2 at 2.77 Å) and 2 Sr at 3.21 Å [distorted icosahedron]"}, "lowest_mixture_of_other_formulas": [{"formula": "Ni2Al3", "space_group": "P-3m1", "share_of_atoms": 0.769, "formation_energy_eV_per_atom": -0.64, "structure_is_from": "the Materials Project"}, {"formula": "SrAl2", "space_group": "Imma", "share_of_atoms": 0.231, "formation_energy_eV_per_atom": -0.3, "structure_is_from": "the Materials Project"}], "energy_above_that_mixture_meV_per_atom": 70}, "notes_on_the_results": {"notes": ["No lower state came from starting with parallel spins."]}, "run_times": {"relaxation_and_ground_state": ["The learned potential PET-OMat, first guess at the structure, which DFT may not use (13 atoms): 13 s on 4 vCPUs (AMD EPYC).", "r²SCAN single point, 5 runs (13 atoms): from 9 s (160 k-points, light settings) to 16 s (500 k-points) on 4 vCPUs (AMD EPYC), summing to 64 s.", "r²SCAN relaxation (13 atoms, 180 k-points, 5 steps): 8 s on 16 vCPUs (AMD EPYC).", "r²SCAN single point with band energies (13 atoms, 256 k-points, bands at 140 k-points): 7 s on 16 vCPUs (AMD EPYC).", "Together these used 9.1 vCPU-minutes."]}}